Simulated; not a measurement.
{"formula": "Sr6Ga2RuO12", "space_group": "C2/m", "property": "band gap and magnetic moments under pressure", "method": {"name": "r²SCAN, from cells of slightly less and more volume with the shape and atoms relaxed, at 0 K", "program": "dft", "known_error": "In our tests of r²SCAN on nine mostly stiff crystals without moments, the gap's dE/d ln V was on average 1.0 eV from the measured one and its dE/dP 7 meV per GPa, though a soft crystal's error per GPa can be many times that, and those tests say nothing of a magnet's slopes."}, "notes": ["The remaining notes are on the crystal's structure and ground state.", "r²SCAN can choose the wrong magnetic order, or give one to a crystal that really has none."], "caution": "Some of these results are doubtful; see the notes after them.", "values": {"gap_slope_with_pressure_meV_per_GPa": -2.4, "gap_slope_with_log_volume_eV": 0.3, "least_direct_gap_slope_with_log_volume_eV": null, "log_moment_slope_with_log_volume": 0.29, "hydrostatic_bulk_modulus_GPa": 123}, "structure": {"cell": {"a": 16.57, "b": 5.521, "c": 6.813, "beta": 113.8}, "sites": [["Sr", "4i", 0.1244, 0, 0.7182], ["Sr", "4i", 0.2196, 0, 0.2877], ["Sr", "4i", 0.4522, 0, 0.7078], ["Ga", "4i", 0.3301, 0, 0.999], ["Ru", "2a", 0, 0, 0], ["O", "4e", 0.25, 0.25, 0], ["O", "4i", 0.0522, 0, 0.3137], ["O", "4i", 0.2855, 0, 0.6819], ["O", "4i", 0.3907, 0, 0.3169], ["O", "8j", 0.0808, 0.2445, 0.9995]], "relaxed_in": "r²SCAN", "starting_structure": "a guess, made by putting other elements into another crystal's structure, and relaxing or resizing it with learned potentials"}, "ground_state": {"method": "r²SCAN", "program": "dft", "energy_above_hull_meV_per_atom": 17, "band_gap_eV": 0.16, "magnetic_order": "antiferromagnetic"}, "notes_on_the_results": {"notes": ["With 1% less and more volume (steps of 0.01 in ln V), and the shape and atoms relaxed, in the same magnetic order, the pressure changes by +1.26 and −1.20 GPa, which is a bulk modulus of 123 GPa. Each 1% of volume changes a by 0.39%, b by 0.38% and c by 0.26%, and the angles too.", "The r²SCAN gap changes by −3 meV when squeezed and by +3 meV when stretched, so dE/d ln V is 0.30 eV and dE/dP is −2.4 meV per GPa.", "The least direct gap is given no slope, since the cell folds the bands of a smaller one.", "The integral of the spin density's size, which is 0.12 μB per atom, changes by −0.30% when squeezed and by +0.28% when stretched, so d ln m/d ln V is 0.29.", "A slope of under 1 eV in the volume is within the method's error, so even its sign is unsure.", "The remaining notes are on the crystal's structure and ground state.", "In its magnetic order, a distortion strains the crystal by up to 0.7% and shifts atoms by up to 0.04 Å, which is averaged out in the structure that is given.", "Without a U, the gap in r²SCAN of a compound with moments on an open d shell can be several times too narrow.", "The ground state leaves out spin–orbit coupling, which is strong on Ru, and can change or remove the moments, and with them the order and any gap."]}, "run_times": {"this_property": ["r²SCAN relaxation in a fixed cell, 9 runs (42 atoms, 100 k-points, spin-polarised): from 91 s (2 steps) to 2.8 min (6 steps) on 16 vCPUs (AMD EPYC), summing to 21 min.", "r²SCAN single point with band energies, 3 runs (42 atoms, 100 k-points, bands at 156 k-points, spin-polarised): 2.8 to 3.6 min each on 16 vCPUs (AMD EPYC), summing to 10 min.", "Together these used 8.3 vCPU-hours."]}}